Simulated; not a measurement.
{"formula": "InGaSeS", "space_group": "P-3m1", "property": "relaxed structure and formation energy", "method": {"name": "r²SCAN+rVV10", "program": "dft", "known_error": "On layered crystals in our tests, it missed measured formation enthalpies by 0.08 eV per atom and volumes by 1.9% on average. Its competing phases and elements may have used any of our builds. Put on one zero, their energies agreed within 0.13 meV per atom in nine of ten, but about one magnetic run in fifty ended in another state."}, "notes": ["A learned potential took the relaxation's first steps, and DFT finished it. No distortion of lower symmetry was looked for, except any that an order of spins or orbitals brings, so the crystal may be unstable against one.", "The hull is built from a list of measured and predicted phases of these elements, in the same method. Most of those were relaxed by a learned potential and then loosely by DFT, which in a few left the potential's cell as it was.", "The formation energy is relative to fcc In, α-Ga, trigonal Se and orthorhombic S₈.", "Our list of phases has no other structure of this formula, so none was compared.", "The gap in r²SCAN+rVV10 is typically 20 to 30% too narrow, by our tests."], "structure": {"cell": {"a": 3.807, "c": 16.26}, "sites": [["In", "2d", "1/3", "2/3", 0.1681], ["Ga", "2d", "1/3", "2/3", 0.329], ["Se", "2d", "1/3", "2/3", 0.6008], ["S", "2d", "1/3", "2/3", 0.9059]], "relaxed_in": "r²SCAN+rVV10", "before_relaxation": {"source": "a calculated one, made by putting other elements into a structure from the Materials Project or the Crystallography Open Database and relaxing it with the learned potential PET-OMat", "space_group": "P-3m1", "cell": {"a": 3.882, "c": 17.168}, "sites": [["In", "2d", "1/3", "2/3", 0.168], ["Ga", "2d", "1/3", "2/3", 0.3226], ["Se", "2d", "1/3", "2/3", 0.6104], ["S", "2d", "1/3", "2/3", 0.902]]}}, "values": {"formation_energy_eV_per_atom": -0.673, "energy_above_hull_meV_per_atom": 41, "cohesive_energy_eV_per_atom": 3.54, "band_gap_eV": 1.27, "gap_is_direct": true, "least_direct_gap_eV": 1.27, "density_g_per_cm3": 4.81, "volume_Å3_per_atom": 25.51, "magnetic_order": "none", "dimensions_of_bonding": 2, "is_polar": false, "nearest_neighbours_Å": {"Ga–Se": 2.48, "In–S": 2.51}, "neighbours": {"In": "3 S at 2.51 Å and 1 Ga at 2.62 Å [InS₃, with angles of 99°]", "Ga": "3 Se at 2.48 Å and 1 In at 2.62 Å [GaSe₃, with angles of 100°]", "Se": "3 Ga at 2.48 Å", "S": "3 In at 2.51 Å"}, "shortest_distances_of_other_pairs_Å": {"In–In": 3.81, "Ga–Ga": 3.81}, "lowest_mixture_of_other_formulas": [{"formula": "GaS", "space_group": "P6_3/mmc", "share_of_atoms": 0.5, "formation_energy_eV_per_atom": -0.774, "structure_is_from": "the Materials Project"}, {"formula": "InSe", "space_group": "R3m", "share_of_atoms": 0.5, "formation_energy_eV_per_atom": -0.654, "structure_is_from": "the Materials Project"}], "energy_above_that_mixture_meV_per_atom": 41}, "notes_on_the_results": {"notes": ["Through its 3 S, In shares corners with 6 In (In–S–In 99°). Through its 3 Se, Ga shares corners with 6 Ga (Ga–Se–Ga 100°).", "The strongest bonds, judged by their lengths, form layers, and the shortest contact between those is S–S at 3.77 Å.", "No moments survive from a start with parallel spins.", "The band gap is direct, at Γ."]}, "run_times": {"relaxation_and_ground_state": ["r²SCAN+rVV10 single point (8 atoms, 72 k-points, spin-polarised): 13 s on 4 vCPUs (Intel Xeon 6975P-C).", "r²SCAN+rVV10 relaxation, 2 runs (8 atoms): 15 s (72 k-points, 7 steps) and 19 s (225 k-points, 6 steps) on 4 vCPUs (Intel Xeon 6975P-C).", "r²SCAN+rVV10 single point with band energies, 2 runs (8 atoms, 72 k-points): 3 s (bands at 3 k-points) and 7 s (bands at 38 k-points) on 4 vCPUs (AMD EPYC).", "Together these used 3.8 vCPU-minutes."]}}